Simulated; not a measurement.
{"formula": "Ba4Pt3O9", "space_group": "P1", "property": "band gap under pressure", "method": {"name": "r²SCAN, from cells of slightly less and more volume with the shape and atoms relaxed, at 0 K", "program": "dft", "known_error": "In our tests of r²SCAN on nine mostly stiff crystals without moments, the gap's dE/d ln V was on average 1.0 eV from the measured one and its dE/dP 7 meV per GPa, though a soft crystal's error per GPa can be many times that."}, "notes": ["The slopes leave out spin–orbit coupling, which can change them.", "The remaining notes are on the crystal's structure and ground state.", "In our tests on compounds of Rh, Ir, Pd, Pt or Au with oxygen or a halogen, the gap in r²SCAN was typically 30 to 50% narrower than HSE06's, which may itself be too wide."], "structure": {"cell": {"a": 8.625, "b": 10.062, "c": 10.114, "alpha": 119.44, "beta": 90.03, "gamma": 90.05}, "sites": [["Ba", "1a", 0, 0, 0], ["Ba", "1a", 0.0003, 0.3587, 0.705], ["Ba", "1a", 0.006, 0.7058, 0.3456], ["Ba", "1a", 0.2496, 0.6862, 0.6761], ["Ba", "1a", 0.2521, 0.0129, 0.3415], ["Ba", "1a", 0.2564, 0.3415, 0.0135], ["Ba", "1a", 0.5007, 0.0079, 0.0282], ["Ba", "1a", 0.5036, 0.6773, 0.3383], ["Ba", "1a", 0.5048, 0.3824, 0.6806], ["Ba", "1a", 0.7521, 0.0374, 0.3664], ["Ba", "1a", 0.7526, 0.6886, 0.6647], ["Ba", "1a", 0.7549, 0.3225, 0.0172], ["Pt", "1a", 0.0909, 0.6788, 0.003], ["Pt", "1a", 0.172, 0.0162, 0.6704], ["Pt", "1a", 0.3327, 0.3379, 0.3362], ["Pt", "1a", 0.4133, 0.6797, 0.0039], ["Pt", "1a", 0.5103, 0.0922, 0.7504], ["Pt", "1a", 0.6562, 0.34, 0.3395], ["Pt", "1a", 0.7518, 0.6815, 0.084], ["Pt", "1a", 0.8486, 0.0175, 0.6725], ["Pt", "1a", 0.9945, 0.4174, 0.4133], ["O", "1a", 0.0092, 0.8675, 0.6677], ["O", "1a", 0.0095, 0.0331, 0.53], ["O", "1a", 0.0118, 0.1699, 0.8375], ["O", "1a", 0.1759, 0.4795, 0.326], ["O", "1a", 0.1798, 0.3459, 0.4903], ["O", "1a", 0.2197, 0.1638, 0.1708], ["O", "1a", 0.2509, 0.8271, 0.0068], ["O", "1a", 0.2527, 0.5301, 0.8586], ["O", "1a", 0.2538, 0.6741, 0.1567], ["O", "1a", 0.2846, 0.8511, 0.4972], ["O", "1a", 0.3269, 0.0077, 0.8136], ["O", "1a", 0.327, 0.1707, 0.6794], ["O", "1a", 0.4942, 0.1979, 0.3554], ["O", "1a", 0.4948, 0.5036, 0.4872], ["O", "1a", 0.4963, 0.3361, 0.188], ["O", "1a", 0.5272, 0.69, 0.8354], ["O", "1a", 0.5644, 0.828, 0.1615], ["O", "1a", 0.5699, 0.5312, 0.0076], ["O", "1a", 0.6947, 0.0091, 0.8182], ["O", "1a", 0.6963, 0.178, 0.6872], ["O", "1a", 0.7307, 0.8528, 0.4996], ["O", "1a", 0.774, 0.1623, 0.1764], ["O", "1a", 0.8071, 0.3567, 0.5009], ["O", "1a", 0.8112, 0.4866, 0.3331], ["O", "1a", 0.9348, 0.5326, 0.0115], ["O", "1a", 0.9387, 0.8311, 0.155], ["O", "1a", 0.9765, 0.6792, 0.831]], "relaxed_in": "r²SCAN", "starting_structure": "a calculated one from the Materials Project"}, "values": {"gap_slope_with_pressure_meV_per_GPa": 15.3, "gap_slope_with_log_volume_eV": -1.52, "least_direct_gap_slope_with_log_volume_eV": -1.68, "hydrostatic_bulk_modulus_GPa": 99.8}, "ground_state": {"method": "r²SCAN", "program": "dft", "energy_above_hull_meV_per_atom": 0, "band_gap_eV": 2.09, "band_gap_with_spin_orbit_eV": 2.01, "magnetic_order": "none"}, "notes_on_the_results": {"notes": ["With 2% less and more volume (steps of 0.02 in ln V), and the shape and atoms relaxed, the pressure changes by +2.09 and −1.90 GPa, which is a bulk modulus of 99.8 GPa. Each 1% of volume changes a by 0.21%, b by 0.39% and c by 0.39%, and the angles too.", "The r²SCAN gap changes by +30 meV when squeezed and by −31 meV when stretched, so dE/d ln V is −1.52 eV and dE/dP is 15.3 meV per GPa.", "The least direct gap changes by +33 meV when squeezed and by −34 meV when stretched, so its dE/d ln V is −1.68 eV and its dE/dP is 16.9 meV per GPa."]}, "run_times": {"this_property": ["r²SCAN relaxation in a fixed cell, 9 runs (48 atoms, 64 k-points): from 3.4 min to 7.6 min (both of those: 5 steps) on 16 vCPUs (Intel Xeon), summing to 42 min.", "r²SCAN single point with band energies, 3 runs (48 atoms, bands at 65 k-points): from 1.9 min (18 k-points) to 2.8 min (3×3×3 k-mesh) on 16 vCPUs (Intel Xeon), summing to 6.9 min.", "Together these used 13 vCPU-hours."]}}